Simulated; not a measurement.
{"formula": "YGa3Si", "space_group": "C2/m", "property": "relaxed structure and formation energy", "method": {"name": "r²SCAN", "program": "dft", "known_error": "On alloys and other crystals with few anions or none in our tests, it missed measured formation enthalpies by 0.05 eV per atom and volumes by 1.5% on average. Its competing phases and elements may have used any of our builds. Put on one zero, their energies agreed within 0.13 meV per atom in nine of ten, but about one magnetic run in fifty ended in another state."}, "notes": ["A learned potential took the relaxation's first steps, and DFT finished it. No distortion of lower symmetry was looked for, except any that an order of spins or orbitals brings, so the crystal may be unstable against one.", "The hull is built from a list of measured and predicted phases of these elements, in the same method. Most of those were relaxed by a learned potential and then loosely by DFT, which in a few left the potential's cell as it was.", "In our tests the cohesive energies of 22 transition metals missed by 0.4 eV per atom on average, and a compound carries its elements' errors in proportion.", "The states at the Fermi level are averaged over about 0.1 eV.", "A label such as Ga1 counts that element's sites, in the structure's order.", "The formation energy is relative to hcp Y (ferromagnetic in r²SCAN, unlike the real metal; the moments lower that metal by about 40 meV per Y atom), α-Ga and diamond Si.", "Our list of phases has no other structure of this formula, so none was compared."], "values": {"formation_energy_eV_per_atom": -0.35, "energy_above_hull_meV_per_atom": 121, "cohesive_energy_eV_per_atom": 3.81, "band_gap_eV": 0.0, "states_at_fermi_level_per_eV_per_atom": 0.3, "unenhanced_sommerfeld_coefficient_mJ_per_K2_per_mol_of_atoms": 0.72, "density_g_per_cm3": 5.58, "volume_Å3_per_atom": 19.4, "magnetic_order": "none", "dimensions_of_bonding": 3, "is_polar": false, "nearest_neighbours_Å": {"Si–Si": 2.34, "Ga–Ga": 2.38, "Y–Ga": 2.89}, "neighbours": {"Y": "8 Ga at 2.89 to 3.47 Å, 4 Si (2 at 2.98 and 2 at 3.07 Å) and 3 Y (2 at 3.59 and 1 at 3.68 Å)", "Ga1": "3 Ga (1 at 2.38 and 2 at 2.82 Å), 2 Si at 2.58 Å and 2 Y at 2.89 and 3.47 Å", "Ga2": "5 Ga (1 at 2.56, 2 at 2.68 and 2 at 2.82 Å), 1 Si at 2.69 Å and 3 Y at 3.15 Å", "Ga3": "3 Ga (1 at 2.56 and 2 at 2.68 Å), 1 Si at 2.68 Å and 3 Y (2 at 3.10 and 1 at 3.24 Å)", "Si": "1 Si at 2.34 Å, 4 Ga (2 at 2.58, 1 at 2.68 and 1 at 2.69 Å) and 4 Y (2 at 2.98 and 2 at 3.07 Å)"}, "lowest_mixture_of_other_formulas": [{"formula": "Y3Ga8", "space_group": "C2/m", "share_of_atoms": 0.66, "formation_energy_eV_per_atom": -0.64, "structure_is_by_analogy": true}, {"formula": "Si", "share_of_atoms": 0.2}, {"formula": "YGa6", "space_group": "P4/nbm", "share_of_atoms": 0.14, "formation_energy_eV_per_atom": -0.345, "structure_is_from": "the Materials Project"}], "energy_above_that_mixture_meV_per_atom": 121}, "structure": {"cell": {"a": 13.176, "b": 4.192, "c": 7.03, "beta": 91.69}, "sites": [["Y", "4i", 0.1395, 0, 0.4911], ["Ga", "4i", 0.0503, 0, 0.8624], ["Ga", "4i", 0.3096, 0, 0.185], ["Ga", "4i", 0.3167, 0, 0.8212], ["Si", "4i", 0.5, 0, 0.3333]], "relaxed_in": "r²SCAN", "before_relaxation": {"source": "a calculated one from the Alexandria database", "space_group": "C2/m", "cell": {"a": 13.306, "b": 4.203, "c": 7.076, "beta": 92.06}, "sites": [["Y", "4i", 0.1387, 0, 0.4921], ["Ga", "4i", 0.0569, 0, 0.871], ["Ga", "4i", 0.3049, 0, 0.1889], ["Ga", "4i", 0.3234, 0, 0.824], ["Si", "4i", 0.4983, 0, 0.3338]]}}, "notes_on_the_results": {"notes": ["No lower state came from starting with parallel or opposed spins."]}, "run_times": {"relaxation_and_ground_state": ["The learned potential PET-MAD, first guess at the structure, which DFT may not use (10 atoms): 11 s on 4 vCPUs (AMD EPYC).", "r²SCAN single point, 4 runs (10 atoms): from 15 s (162 k-points, light settings) to 23 s (48 k-points, spin-polarised) on 4 vCPUs (Intel Xeon), summing to 71 s.", "r²SCAN single point, 8 runs: from 8 s (10 atoms, 162 k-points, spin-polarised, light settings) to 30 s (20 atoms, 96 k-points, spin-polarised, light settings) on 16 vCPUs (Intel Xeon), summing to 2.4 min.", "r²SCAN relaxation (10 atoms, 192 k-points, 7 steps): 35 s on 16 vCPUs (Intel Xeon).", "r²SCAN single point with band energies (10 atoms, 240 k-points, bands at 315 k-points): 15 s on 16 vCPUs (Intel Xeon).", "Together these used 57 vCPU-minutes."]}}